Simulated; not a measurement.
{"formula": "Rb5KF7", "space_group": "Cmcm", "property": "Bader charges", "method": {"name": "r²SCAN, with Bader's analysis of the density", "program": "our DFT code", "known_error": "In our tests on over 100 crystals, our DFT code's and VASP's mean charges of an element differed by 0.01 e in the median, and by about 0.3 e at most, in perchlorates, where our DFT code's match a calculation with all the electrons."}, "notes": ["Sites are numbered by element in the order of the structure's list, and are given only where an element's atoms differ by 0.05 e or more.", "A Bader charge is not an oxidation state: in a salt it's usually smaller, and in an alloy it also counts how the atoms share the space.", "Our own script averages the atoms' charges, and gives any maximum of the density on a bond between two like atoms of a non-metal or metalloid to those atoms.", "The remaining notes are on the crystal's structure and ground state.", "Where the moments lie on non-metals, the gap in r²SCAN can be far narrower than a hybrid functional's.", "r²SCAN can choose the wrong magnetic order, or give one to a crystal that really has none."], "caution": "The crystal's structure or ground state is in some doubt; see the notes after the results.", "values": {"mean_charges_e": {"Rb": 0.89, "K": 0.89, "F": -0.76}, "charges_of_unlike_sites_e": {"F1": -0.87, "F2": -0.88, "F3": -0.47, "F4": -0.88}, "mean_basin_volumes_Å3": {"Rb": 26.7, "K": 20.6, "F": 18.4}}, "structure": {"cell": {"a": 3.99, "b": 13.438, "c": 21.396}, "sites": [["Rb", "4a", 0, 0, 0], ["Rb", "8f", 0, 0.273, 0.0795], ["Rb", "8f", 0, 0.4691, 0.6554], ["K", "4c", 0, 0.805, 0.25], ["F", "4c", 0, 0.4131, 0.25], ["F", "8f", 0, 0.0966, 0.6135], ["F", "8f", 0, 0.1733, 0.2038], ["F", "8f", 0, 0.3633, 0.5401]], "relaxed_in": "r²SCAN", "starting_structure": "a calculated one from the Alexandria database"}, "ground_state": {"method": "r²SCAN", "program": "our DFT code", "energy_above_hull_meV_per_atom": 44, "magnetic_order": "ferromagnetic", "kind_of_order_is_decided_in_this_method": false}, "notes_on_the_results": {"notes": ["The remaining notes are on the crystal's structure and ground state.", "The magnetic order is undecided, since the lowest states are too close to rank with confidence."]}, "run_times": {"this_property": ["Our DFT code, r²SCAN single point with Bader charges (26 atoms, 80 k-points, spin-polarised): 64 s on 16 vCPUs (Intel Xeon)."]}}